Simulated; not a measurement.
{"formula": "Sc4Pt2Cu3", "space_group": "P-3m1", "property": "electric field gradients and quadrupole couplings", "method": {"name": "r²SCAN", "program": "dft", "known_error": "These runs use's own PAW data, which differ from the ground state's."}, "notes": ["The gradients are for atoms at rest. Vzz is the tensor's principal value of largest size. A coupling is the size of eQVzz/h, for the isotope's tabulated quadrupole moment Q (Stone, IAEA, INDC(NDS)-0833, 2021). A site's number counts its element's sites in the structure's order.", "Spin–orbit coupling is left out, which can move the gradients at and beside Pt. In our tests it moved some heavy elements' by next to nothing, and Bi's in Bi₂Se₃ by over half.", "We haven't compared a gradient at Pt with measurement, so the known error doesn't cover it."], "structure": {"cell": {"a": 4.444, "c": 8.998}, "sites": [["Sc", "2c", 0, 0, 0.3348], ["Sc", "2d", "1/3", "2/3", 0.1117], ["Pt", "2d", "1/3", "2/3", 0.8062], ["Cu", "1a", 0, 0, 0], ["Cu", "2d", "1/3", "2/3", 0.5047]], "relaxed_in": "r²SCAN", "starting_structure": "a calculated one from the Alexandria database"}, "values": {"sites": {"Sc1": {"Vzz_1e21_V_per_m2": 0.82, "asymmetry": 0.0, "isotope": "45Sc", "quadrupole_coupling_size_MHz": 4.37, "highest_NQR_line_MHz": 0.937}, "Sc2": {"Vzz_1e21_V_per_m2": 1.67, "asymmetry": 0.0, "isotope": "45Sc", "quadrupole_coupling_size_MHz": 8.9, "highest_NQR_line_MHz": 1.91}, "Pt": {"Vzz_1e21_V_per_m2": -4.52, "asymmetry": 0.0, "Vzz_axis": "along c (along its bonds to Cu and Sc)"}, "Cu1": {"Vzz_1e21_V_per_m2": -1.18, "asymmetry": 0.0, "isotope": "63Cu", "quadrupole_coupling_size_MHz": 6.26, "highest_NQR_line_MHz": 3.13}, "Cu2": {"Vzz_1e21_V_per_m2": 1.23, "asymmetry": 0.0, "isotope": "63Cu", "quadrupole_coupling_size_MHz": 6.52, "highest_NQR_line_MHz": 3.26}}}, "ground_state": {"method": "r²SCAN", "program": "dft", "energy_above_hull_meV_per_atom": 82, "magnetic_order": "none"}, "notes_on_the_results": {"notes": ["By Löwdin's projections in the DFT code, Pt's d orbitals hold 9.03 electrons, and dxy + dx²−y² − (dxz + dyz)/2 − dz² is −0.01, with z along the axis of Vzz. These counts move charge from anions to cations, so they compare only between sites with like neighbours, and to about 0.03 electron. A positive imbalance makes Vzz more positive, but uneven p orbitals, which aren't counted, often outweigh it.", "The gradient at Pt is what is left of large parts that cancel.", "At Sc1, Sc2, Cu1 and Cu2, a coarser mesh of k-points may change the gradient by up to a quarter, or by 0.04 × 10²¹ V/m² where it is small."]}, "run_times": {"this_property": ["r²SCAN single point with electric field gradients (9 atoms, 3,087 k-points): 59 s on 4 vCPUs (Intel Xeon).", "r²SCAN single point with electric field gradients on a coarser k-mesh as a check (9 atoms, 1,372 k-points): 56 s on 4 vCPUs (Intel Xeon).", "r²SCAN single point (9 atoms, 726 k-points): 45 s on 4 vCPUs (AMD EPYC).", "Together these used 11 vCPU-minutes."]}}